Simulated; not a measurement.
{"formula": "Sr2Ti2O5", "space_group": "Imma", "property": "surface energy and work function", "of": {"face": "(1 1 0)", "terminations": ["SrO, with TiO2 at 0.67 Å beneath it as cut", "TiO, with SrO at 0.66 Å, TiO2 at 1.33 Å, SrO at 1.99 Å and TiO at 2.65 Å beneath it as cut"]}, "method": {"name": "r²SCAN on a slab", "program": "dft", "known_error": "In our r²SCAN tests on four faces of Fe and Ni, work functions were 0.25 to 1.0 eV too low, and Fe's mean surface energy matched measurement; other magnets' are untested."}, "notes": ["The slab was started in the crystal's magnetic order, and no other was tried at the face.", "The surface stress is rough: in our test on one face of a metal, it went from 0.8 to 1.9 N/m with the mesh and the thickness.", "The moments are sizes, for each element's outermost atoms, however deep those lie. Each is within a sphere whose radius is about 0.4 of its atom's shortest bond, so a change in that bond at the face changes the value by that alone.", "The cut breaks 21.7 Sr–O (2.61 to 2.81 Å) and 8.7 Ti–O (1.93 to 2.03 Å) bonds per nm², for the two new faces together.", "The slab's two sides differ, so its energy and stress are their means, and any pair of numbers is in the order of the terminations.", "The slab's atoms weren't shaken in DFT, so any distortion that orders the orbitals at the face may have been missed. In our tests with a U on six faces whose ions have a choice of orbitals, shaking lowered two surface energies, by 12 and 23%.", "The slab is bare and stoichiometric. A learned potential (PET-OMat) chose its cut and starting positions, from which r²SCAN relaxed it, with its middle held. A reconstruction may have been missed, and no other thickness was tried.", "The remaining notes are on the crystal's structure and ground state.", "Without a U, r²SCAN can turn an insulating oxide or halide with moments into a metal.", "r²SCAN can give a metal moments that are too large, or that the real one lacks, and can choose the wrong order."], "caution": "Some of these results are doubtful; see the notes after them.", "values": {"mean_surface_energy_J_per_m2": 1.25, "work_function_eV": [1.9, 2.78], "mean_tensile_surface_stress_averaged_over_directions_N_per_m": -0.6, "outer_atoms_move_out_from_slab_middle_A": [{"Sr": -0.04, "O": -0.29}, {"Ti": -0.21, "O": -0.32}], "moment_within_spheres_of_topmost_atoms_μB": [{"Ti": 0.13}, {"Ti": 0.55}], "their_moment_within_spheres_in_the_crystal_μB": [{"Ti": 0.44}, {"Ti": 0.28}]}, "structure": {"cell": {"a": 5.584, "b": 15.636, "c": 5.561}, "sites": [["Sr", "8h", 0, 0.1174, 0.4999], ["Ti", "4a", 0, 0, 0], ["Ti", "4e", 0, 0.25, 0.0188], ["O", "4c", 0.25, 0.25, 0.25], ["O", "8g", 0.25, 0.007, 0.25], ["O", "8h", 0, 0.1286, 0.9667]], "relaxed_in": "r²SCAN", "starting_structure": "a calculated one from the Open Quantum Materials Database", "slab": {"atoms": 36, "thickness_A": 10.5, "surface_cell": {"a": 5.56, "b": 8.75, "gamma": 108.5}}}, "ground_state": {"method": "r²SCAN", "program": "dft", "energy_above_hull_meV_per_atom": 70, "magnetic_order": "ferromagnetic", "kind_of_order_is_decided_in_this_method": false}, "notes_on_the_results": {"notes": ["Those differ slightly, which adds to the error of any difference between the runs, and can by itself fail a check.", "Relaxing moves O atoms by up to 1.1 Å, so the values are of a face that has rearranged, and may no longer end as it was cut.", "In r²SCAN+U (U = 1.4 eV on Ti) the crystal is a metal. Here it's relaxed and cut without the U, which our slabs keep only for closed shells, or for magnets with a clear gap. The slab's d or f electrons may still have settled in other orbitals than the crystal's, which isn't checked directly.", "Another cut of this face, which the learned potential puts about as low or lower, wasn't calculated to the end or failed a check.", "The remaining notes are on the crystal's structure and ground state.", "Another structure of this formula, one from OQMD in space group P4/mmm, lies 7 meV per atom below the crystal.", "The magnetic order is undecided, since no other order was obtained on this structure.", "A distortion to a lower symmetry shifts atoms by up to 0.08 Å, which is averaged out in the structure that is given."]}, "run_times": {"this_property": ["The learned potential PET-OMat, first guess at the structure, which DFT may not use (18 atoms): 12 s on 4 vCPUs (AMD EPYC).", "The learned potential PET-OMat, screening and relaxations of candidate slabs, 4 runs (at most 96 atoms): from 1.8 min (1 face) to 5.6 min (13 faces) on 16 vCPUs (AMD EPYC), summing to 14 min.", "r²SCAN relaxation in a fixed cell (36 atoms, 49 k-points, spin-polarised, cell with vacuum, 7 steps): 24 min on 16 vCPUs (Intel Xeon).", "r²SCAN single point (36 atoms, 100 k-points, spin-polarised, cell with vacuum): 9.2 min on 16 vCPUs (Intel Xeon).", "r²SCAN single point, 9 runs (spin-polarised): from 8.6 min (36 atoms, 70 k-points, cell with vacuum) to 19 min (72 atoms, 35 k-points, cell with vacuum) on 16 vCPUs (Intel Xeon), summing to 2.1 h.", "r²SCAN relaxation in a fixed cell, 4 runs (spin-polarised, cell with vacuum): from 3.3 min (36 atoms, 35 k-points, 8 steps) to 44 min (72 atoms, 20 k-points, 20 steps) on 16 vCPUs, summing to 83 min.", "Together these used 68 vCPU-hours.", "These runs were for 5 cuts of its faces together."]}}